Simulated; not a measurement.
{"formula": "Sn6AsTe3Se2", "space_group": "C2/m", "property": "optical response and colour of a metal", "method": {"name": "r²SCAN+rVV10", "program": "dft", "known_error": "In our tests on 21 metals, its reflectance near 633 nm missed the measured one by 4 percentage points in the median, but by 19 to 28 in copper, TiN and AuAl₂, and in an earlier test by 38 in VN."}, "notes": ["The spectrum is that of independent particles, without local fields or spin–orbit coupling. The free electrons' damping isn't calculated, but taken as 0.1 eV. The transitions between bands are smeared by 0.1 eV, and their lifetimes, which would smooth peaks and dips, are left out.", "A reflectance is a flat surface's at normal incidence, and the colour is that of its mirror reflection in daylight. They and ε are means over polarisations. The film is free-standing and has that mean ε, and the sunlight is AM1.5G. The sphere is far smaller than the wavelength, and a value for a range is a mean over photon energy.", "The lowest plasmon is taken as the first energy at which ε₁ rises through zero with an ε₂ under 2, or under 5 if that zero is sharp. The strongest peak of energy loss can lie far higher. Over 8 eV ε₁ often grazes zero, so the plasmon can be many eV wide, and another zero could have counted. Its energy hasn't been tested against measurement."], "structure": {"cell": {"a": 7.453, "b": 12.937, "c": 7.486, "beta": 109.33}, "sites": [["Sn", "4i", 0.2454, 0, 0.7668], ["Sn", "8j", 0.2379, 0.1614, 0.2281], ["As", "2a", 0, 0, 0], ["Te", "2d", 0, 0.5, 0.5], ["Te", "4h", 0, 0.1668, 0.5], ["Se", "4g", 0, 0.3321, 0]], "relaxed_in": "r²SCAN+rVV10", "starting_structure": "a calculated one from the Alexandria database"}, "values": {"unscreened_plasma_energy_of_free_electrons_eV": 3.83, "least_unscreened_plasma_energy_over_polarisations_eV": 3.62, "polarisation_of_plasmon_and_onset": "in the direction in which the crystal conducts best", "lowest_plasmon_eV": 15.23, "interband_onset_eV": null, "reflectance_percent": {"450 nm": 69, "550 nm": 72, "633 nm": 73, "650 nm": 72}, "permittivity_at_633_nm": {"ε1": -16, "ε2": 52}, "interband_ε2": {"0.5 eV": 15, "0.75 eV": 5.3, "1 eV": 10, "1.25 eV": 30, "1.5 eV": 56, "2 eV": 48, "3 eV": 17, "5 eV": 3.2}, "plasmonic_quality_−ε1/ε2_at_633_nm": 0.31, "colour_CIELAB": {"L*": 88, "a*": 1, "b*": 2, "C*": 2}, "sunlight_absorbed_by_an_opaque_piece_percent": 35, "daylight_through_a_10_nm_film_percent": 10, "width_of_hyperbolic_range_eV": 0.0, "absorption_of_a_small_sphere_in_water_um2_per_um3": {"400 to 700 nm": 8.5, "700 to 1350 nm": 1.5}, "mean_interband_ε2_from_800_to_2500_nm": 21}, "ground_state": {"method": "r²SCAN+rVV10", "program": "dft", "energy_above_hull_meV_per_atom": 35, "magnetic_order": "none"}, "notes_on_the_results": {"notes": ["The free electrons' plasma energy is 3.83 eV (4.1 at 29° from a, 3.8 at 49° from c and 3.6 along b). The plasmon is given for light polarised in the direction in which the crystal conducts best. That polarisation's ε₁ first rises through zero at 0.70 eV, but with an ε₂ of 9.6 that is too damped to count as a plasmon. The lowest zero that is sharp, or has little loss, is the plasmon at 15.23 eV.", "Up to 8 eV, the mean ε₂ of the transitions between bands has local peaks of 71 at 1.7 eV and 4.5 at 7.3 eV. For light polarised in the direction in which the crystal conducts best, the ε₂ of the transitions between bands is already over 1 at 0.3 eV, the lowest energy that is looked at, so no onset is given. A clear window, in which it stays under 1 just above the plasmon, is looked for only where the plasmon lies under 5 eV.", "Between 0.5 and 5 eV, a small sphere of it in water absorbs with its most prominent peak at 0.68 eV, where its cross-section for each volume is 6.2 μm² per μm³ and ε is −2.6 + 10i for the polarisation that absorbs most. By 5 eV that cross-section has risen further, to 168. The sphere's plasmon needs ε₁ near −3.5 and a small ε₂."]}, "run_times": {"this_property": ["r²SCAN+rVV10 single point with independent-particle optics (12 atoms, 192 k-points, 48-point k-mesh for the optics, 183 bands, k·p interpolation between the k-points): 85 s on 16 vCPUs (AMD EPYC)."]}}